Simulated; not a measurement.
{"material": "amorphous SiO₂/largely crystalline HfO₂ with an oxide layer of Hg, at 10.9×10¹⁴ cations/cm²", "family": "thinner and thicker dipole layers between amorphous silica and largely crystalline hafnia", "design": {"dopant": "Hg", "codopant": null, "share": 50, "cations": 12}, "added_cations_1e14_per_cm2": {"Hg": 10.88}, "method": "Learned potentials made this structure. NEP89 quenched the two films, and PET-MAD relaxed them, and then, with every mass set to 25 u, melted the middle of the stack at 5000 K, held it at 3200 K for 4.5 ps, cooled it to 1400 K in 9 ps and then to 100 K, and relaxed it. r²SCAN at 500 eV (PAW, Γ point, dipole correction) then relaxed it for up to 12 steps, towards 0.12 eV/Å. Atoms tagged 0 stayed where the potentials put them, and those tagged 2 moved as one body. The undoped stacks' and crystalline oxides' values were calculated beforehand in the DFT code, with the same PAW files. A threshold shift is the vacuum step of a blank, which is the same stack with a layer of HfO₂, less this stack's. The blank's layer has as many cations as this one. What HSE06 adds to the blank is taken from a blank with eight. No cell was tested for whether bonds still join the silica to the hafnia.", "check_against_measurements": "At this dose the method failed its check. With La, Al and Y, mean shifts from the blank were 0.37 V off, where predicting no shift gives 0.29, though the three came out in the measured order. From the stack with no layer, which wasn't the check's zero, they were 0.20 V off. The measured values were interpolated or scaled from other doses, and the other elements and quantities are unchecked at this one. No measured shift was compared for Hg.", "limits": "There is no silicon channel, gate metal or fixed charge, and the layer was put at the interface by hand. The potentials have no explicit long-range electrostatics. PET-MAD's energies favour large dipoles more than r²SCAN's do, so it probably exaggerates differences between layers. The slab's free faces can set its gap. The melt's height is fixed by an assumed volume for each oxide, which the added thickness mostly repeats.", "note": "This is one small glass. Its step scatters from glass to glass by 0.6 to 1.2 V, depending on the layer, so only the mean of many is a prediction. A state's shares are as the DFT code divides it among the atoms, and another division would give other shares.", "zero_of_the_shifts": "The blank only adds HfO₂ to HfO₂, which should shift nothing, yet its vacuum step lies 0.41 ± 0.05 V from that of the stack with no layer, for an unknown cause. So the zero of these shifts is unsure by about that much, and those from the blank were mostly more negative than the measured ones.", "r2SCAN": {"vacuum_step_hafnia_less_silica_eV": -0.871, "slab_gap_eV": 1.691, "highest_filled_state_shares": {"O": 0.95, "Si": 0.0, "Hf": 0.05, "Hg": 0.0}, "lowest_empty_state_shares": {"O": 0.52, "Si": 0.02, "Hf": 0.03, "Hg": 0.43}, "threshold_shift_V": -1.106, "largest_force_left_eV_per_angstrom": 1.735, "dopants": {"Hg": {"effective_coordination_number": 2.72, "oxygen_bond_angstrom": 2.118, "share_of_its_oxygens_on_Si": 0.19, "share_of_its_oxygens_on_Hf": 0.81}}, "Si_O_Si_bridges": 45, "oxygens_on_one_Si": 6, "O_O_bonds": 0}, "structure_from_the_learned_potentials": {"cell_angstrom": [10.5, 10.5, 30.0], "elements": "O O Si O Si O O O O O Si Si O O O O O O O Si O O Si O O O O O Si O O O O Si O Si O Si O O Si O O O Si O O O Si O Si Si Si Si Si O O O O O O O O O Si Si Si Si O Si O Si Hf O O O Hf Hf O O O O O O Hf Hf O O O O O O O O O O O O O O O Hf Hf O O Hf Hf O O Hf Hf O O O Hf O O Hf Hf Hf O Hf O O O O O Hf O O Hf Hf O Hf O O O O Hf Hf O O Hf Hf Hg Hg O O O Hg O Hg Hg Hg O Hg O O Hg Hg O O O O Hg Hg O Hg", "tags": "000100110111100000111011001101010000010101100100101111111100111110000000112212212121222121111221222222112111122221221122112121122211211112121112111111111111111111111111", "positions_angstrom": [[3.497, 2.172, 6.101], [4.709, 10.22, 8.428], [0.591, 2.062, 8.463], [7.304, 2.484, 8.841], [2.102, 1.363, 6.111], [1.678, 7.81, 5.003], [0.922, 1.973, 10.001], [6.283, 1.964, 12.998], [9.574, 1.588, 8.119], [8.92, 1.145, 10.473], [6.916, 3.896, 9.45], [9.562, 4.783, 10.95], [5.731, 3.906, 10.559], [1.025, 2.388, 5.446], [9.637, 4.157, 6.194], [4.038, 8.484, 5.655], [7.383, 0.137, 8.07], [5.687, 0.768, 6.261], [4.358, 8.572, 10.626], [5.219, 5.281, 11.302], [10.414, 5.778, 9.964], [10.448, 8.305, 8.736], [4.825, 0.987, 9.477], [8.296, 4.403, 10.065], [1.365, 6.654, 7.384], [8.922, 6.267, 7.814], [8.511, 7.511, 10.317], [2.25, 7.707, 9.66], [2.509, 8.99, 5.761], [10.361, 9.318, 13.287], [2.26, 10.498, 5.236], [3.599, 0.676, 10.506], [4.19, 7.248, 8.032], [8.236, 1.189, 8.938], [9.948, 6.637, 5.468], [6.011, 10.142, 7.402], [7.526, 5.428, 5.774], [3.831, 7.376, 9.643], [5.747, 3.474, 6.176], [5.004, 10.164, 12.528], [4.978, 2.168, 6.715], [9.008, 5.69, 12.169], [5.714, 7.906, 19.462], [4.911, 2.234, 8.358], [9.001, 5.64, 6.322], [6.48, 6.284, 11.2], [5.216, 6.1, 6.136], [1.629, 1.094, 7.659], [8.85, 10.053, 13.772], [0.963, 3.523, 7.823], [3.794, 9.85, 11.482], [9.553, 6.967, 9.166], [6.335, 0.577, 12.181], [10.261, 1.862, 11.109], [7.905, 6.822, 11.692], [4.098, 5.948, 10.321], [2.358, 9.606, 12.226], [9.268, 1.007, 14.4], [6.573, 4.87, 8.228], [2.074, 9.091, 7.314], [7.673, 7.565, 13.085], [6.134, 0.848, 10.524], [4.363, 9.676, 17.254], [3.915, 6.463, 17.569], [1.186, 10.364, 13.096], [6.244, 4.941, 6.622], [4.938, 7.596, 6.664], [1.471, 7.997, 8.309], [6.199, 8.6, 6.936], [1.042, 6.544, 5.784], [1.518, 5.007, 5.501], [0.704, 3.779, 6.22], [10.028, 7.73, 17.705], [4.619, 10.146, 21.316], [6.268, 6.488, 23.182], [9.768, 3.965, 22.992], [5.967, 3.776, 20.725], [8.018, 5.372, 23.474], [8.014, 9.252, 24.928], [1.013, 6.535, 17.816], [6.268, 3.963, 22.99], [7.854, 5.137, 21.317], [2.768, 6.487, 23.183], [2.86, 4.718, 19.153], [4.518, 5.373, 23.474], [1.016, 0.125, 23.46], [8.021, 6.813, 24.994], [8.14, 0.082, 21.312], [9.767, 1.244, 23.174], [6.018, 5.229, 19.221], [4.692, 5.355, 21.346], [3.716, 3.842, 16.309], [7.87, 7.841, 20.952], [4.515, 9.253, 24.932], [4.518, 6.812, 24.997], [0.665, 5.323, 21.293], [6.265, 9.216, 22.978], [4.516, 3.999, 24.943], [9.768, 6.49, 23.172], [4.516, 1.557, 24.988], [9.768, 9.219, 22.976], [6.269, 7.962, 24.564], [4.141, 6.274, 19.583], [2.52, 0.235, 19.167], [2.768, 9.213, 22.978], [9.518, 4.124, 20.671], [9.899, 0.418, 20.399], [8.406, 9.159, 15.016], [6.008, 7.96, 15.774], [1.017, 5.373, 23.473], [9.768, 7.96, 24.559], [1.018, 3.999, 24.945], [1.017, 1.556, 24.991], [2.875, 7.726, 20.206], [2.768, 7.962, 24.565], [2.767, 1.24, 23.172], [2.389, 6.305, 15.05], [6.191, 9.13, 17.573], [9.768, 2.706, 24.572], [6.267, 2.706, 24.57], [0.453, 9.163, 16.652], [2.814, 9.573, 20.778], [8.016, 3.999, 24.946], [0.851, 3.828, 16.565], [2.766, 3.963, 22.989], [7.92, 7.739, 17.872], [4.41, 2.626, 21.046], [4.516, 0.124, 23.458], [1.013, 6.812, 24.994], [6.267, 1.24, 23.176], [7.732, 7.25, 15.039], [2.392, 5.133, 17.282], [8.017, 1.557, 24.992], [6.521, 9.286, 20.876], [0.18, 2.413, 20.533], [5.686, 2.685, 18.698], [1.073, 10.419, 21.39], [1.016, 9.252, 24.93], [7.362, 1.633, 18.35], [8.017, 0.126, 23.459], [7.406, 5.331, 15.742], [9.225, 5.48, 19.104], [7.514, 6.514, 19.58], [2.767, 2.706, 24.568], [9.352, 4.47, 16.467], [7.073, 2.198, 14.848], [10.115, 3.411, 11.598], [7.009, 0.253, 16.816], [9.348, 0.866, 18.538], [4.173, 7.255, 15.276], [0.456, 1.041, 12.276], [2.311, 2.953, 20.836], [0.834, 7.626, 14.577], [1.547, 2.47, 14.969], [4.754, 5.142, 12.818], [0.306, 7.245, 20.66], [10.271, 8.908, 19.508], [7.852, 2.732, 16.674], [3.2, 3.975, 13.626], [5.609, 4.51, 16.265], [1.752, 0.333, 14.511], [7.726, 10.279, 12.596], [9.57, 6.878, 15.812], [7.925, 2.828, 20.066], [9.611, 0.588, 16.451], [2.418, 9.428, 17.038], [6.562, 10.41, 19.216], [4.071, 1.475, 18.789]]}, "structure_after_r2SCAN": {"cell_angstrom": [10.5, 10.5, 30.0], "elements": "O O Si O Si O O O O O Si Si O O O O O O O Si O O Si O O O O O Si O O O O Si O Si O Si O O Si O O O Si O O O Si O Si Si Si Si Si O O O O O O O O O Si Si Si Si O Si O Si Hf O O O Hf Hf O O O O O O Hf Hf O O O O O O O O O O O O O O O Hf Hf O O Hf Hf O O Hf Hf O O O Hf O O Hf Hf Hf O Hf O O O O O Hf O O Hf Hf O Hf O O O O Hf Hf O O Hf Hf Hg Hg O O O Hg O Hg Hg Hg O Hg O O Hg Hg O O O O Hg Hg O Hg", "tags": "000100110111100000111011001101010000010101100100101111111100111110000000112212212121222121111221222222112111122221221122112121122211211112121112111111111111111111111111", "positions_angstrom": [[3.497, 2.172, 6.101], [4.709, 10.22, 8.428], [0.591, 2.062, 8.463], [7.317, 2.486, 8.799], [2.102, 1.363, 6.111], [1.678, 7.81, 5.003], [0.885, 1.997, 10.009], [6.102, 2.104, 12.896], [9.574, 1.588, 8.119], [8.881, 1.207, 10.485], [6.903, 3.875, 9.428], [9.502, 4.852, 10.966], [5.673, 3.841, 10.483], [1.025, 2.388, 5.446], [9.637, 4.157, 6.194], [4.038, 8.484, 5.655], [7.383, 0.137, 8.07], [5.687, 0.768, 6.261], [4.282, 8.572, 10.695], [5.13, 5.211, 11.175], [10.364, 5.832, 9.986], [10.448, 8.305, 8.736], [4.764, 0.99, 9.462], [8.242, 4.403, 10.109], [1.365, 6.654, 7.384], [8.922, 6.267, 7.814], [8.404, 7.528, 10.24], [2.232, 7.732, 9.666], [2.509, 8.99, 5.761], [10.19, 9.479, 13.314], [2.26, 10.498, 5.236], [3.504, 0.662, 10.453], [4.19, 7.248, 8.032], [8.236, 1.189, 8.938], [9.948, 6.637, 5.468], [6.011, 10.142, 7.402], [7.526, 5.428, 5.774], [3.809, 7.4, 9.636], [5.747, 3.474, 6.176], [4.87, 10.265, 12.54], [4.978, 2.168, 6.715], [8.921, 5.793, 12.158], [5.124, 8.13, 19.234], [4.911, 2.234, 8.358], [9.001, 5.64, 6.322], [6.394, 6.212, 11.163], [5.216, 6.1, 6.136], [1.629, 1.094, 7.659], [8.67, 10.174, 13.774], [0.963, 3.523, 7.823], [3.68, 9.885, 11.494], [9.519, 6.996, 9.15], [6.194, 0.671, 12.164], [10.21, 1.954, 11.106], [7.779, 6.866, 11.616], [4.043, 5.93, 10.222], [2.249, 9.694, 12.296], [9.042, 1.144, 14.386], [6.573, 4.87, 8.228], [2.074, 9.091, 7.314], [7.462, 7.689, 12.938], [6.046, 0.887, 10.514], [3.81, 9.824, 17.1], [3.49, 6.542, 17.292], [1.045, 10.465, 13.115], [6.244, 4.941, 6.622], [4.938, 7.596, 6.664], [1.471, 7.997, 8.309], [6.199, 8.6, 6.936], [1.042, 6.544, 5.784], [1.518, 5.007, 5.501], [0.704, 3.779, 6.22], [9.485, 7.964, 17.552], [3.962, 10.416, 21.081], [5.603, 6.77, 22.967], [9.103, 4.247, 22.777], [5.335, 4.052, 20.627], [7.353, 5.654, 23.259], [7.349, 9.534, 24.713], [0.47, 6.71, 17.508], [5.603, 4.245, 22.775], [7.226, 5.45, 21.103], [2.103, 6.769, 22.968], [2.259, 4.955, 18.88], [3.852, 5.655, 23.259], [0.351, 0.407, 23.245], [7.356, 7.095, 24.779], [7.442, 0.371, 21.104], [9.102, 1.526, 22.959], [5.417, 5.458, 19.052], [4.046, 5.657, 21.116], [3.101, 3.806, 16.055], [7.259, 8.15, 20.732], [3.85, 9.534, 24.717], [3.853, 7.094, 24.782], [0.005, 5.598, 21.082], [5.6, 9.498, 22.763], [3.851, 4.281, 24.728], [9.103, 6.772, 22.957], [3.851, 1.839, 24.774], [9.103, 9.501, 22.761], [5.604, 8.244, 24.35], [3.501, 6.538, 19.37], [1.902, 0.518, 18.933], [2.103, 9.495, 22.763], [8.894, 4.39, 20.522], [9.251, 0.66, 20.286], [8.131, 9.268, 14.976], [5.516, 8.424, 15.452], [0.352, 5.655, 23.258], [9.103, 8.242, 24.344], [0.353, 4.281, 24.73], [0.352, 1.838, 24.776], [2.25, 8.011, 19.902], [2.103, 8.244, 24.35], [2.102, 1.522, 22.958], [2.047, 6.434, 14.885], [5.673, 9.42, 17.339], [9.103, 2.988, 24.357], [5.602, 2.987, 24.355], [-0.081, 9.322, 16.487], [2.172, 9.843, 20.55], [7.351, 4.28, 24.731], [0.393, 4.052, 16.142], [2.101, 4.245, 22.774], [7.36, 7.993, 17.627], [3.798, 2.892, 20.746], [3.851, 0.406, 23.243], [0.348, 7.094, 24.779], [5.602, 1.522, 22.961], [7.184, 7.444, 14.885], [1.83, 5.357, 17.002], [7.352, 1.839, 24.778], [5.859, 9.564, 20.674], [-0.48, 2.683, 20.345], [5.016, 2.966, 18.276], [0.45, 10.698, 21.175], [0.351, 9.533, 24.716], [6.74, 1.891, 18.228], [7.352, 0.408, 23.244], [6.539, 5.665, 15.492], [8.612, 5.738, 18.876], [6.897, 6.807, 19.399], [2.102, 2.988, 24.353], [8.713, 4.778, 16.581], [6.771, 2.49, 14.738], [10.098, 3.502, 11.611], [6.48, 0.576, 16.627], [8.711, 1.131, 18.443], [3.714, 7.601, 15.071], [0.376, 1.172, 12.31], [1.676, 3.193, 20.649], [0.261, 7.432, 14.521], [1.035, 2.353, 15.237], [4.517, 5.05, 12.615], [-0.393, 7.543, 20.536], [9.644, 9.167, 19.3], [7.428, 3.051, 16.603], [3.764, 4.217, 14.266], [5.188, 4.756, 16.761], [1.641, 0.561, 14.491], [7.588, 10.407, 12.569], [9.008, 6.878, 15.696], [7.21, 3.123, 19.902], [9.109, 0.857, 16.448], [1.874, 9.57, 16.906], [5.896, 10.698, 19.008], [3.393, 1.773, 18.451]]}, "run_times": ["melt and quench of 2 cells with the learned potential PET-MAD, 64 runs (168 atoms): 2,185 to 7,542 s each on 4 vCPUs (AMD EPYC, Intel Xeon).", "r²SCAN relaxation, 117 runs (168 atoms): 182 to 1,627 s each on 16 vCPUs (AMD EPYC, Intel Xeon).", "HSE06 single point, 3 runs (168 atoms): 560 to 1,955 s each on 16 vCPUs (AMD EPYC, Intel Xeon)."]}